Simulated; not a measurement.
{"formula": "Zr2Ir", "space_group": "I4/mcm", "property": "electron–phonon coupling and superconductivity", "method": {"name": "Harmonic phonons and their coupling to the electrons by linear response in PBEsol, with spin–orbit coupling, and then the isotropic Eliashberg equations, with an assumed μ* of 0.13, the conventional value (arXiv:cond-mat/9604124), which we take at the phonons' root mean square energy", "program": "dft", "known_error": "In our tests on 11 heavy superconductors it gave 0.4 to 3.4 times the measured transition temperatures, and typically 0.8 times."}, "notes": ["The mesh of phonons stands for a supercell 11 Å wide. The electrons' smearing of 0.4 eV, with which the phonons were calculated, can hide a weak charge-density wave. For the sums over the Fermi surface, the phonons and their coupling were interpolated onto a much denser mesh.", "Our own script gets the gap at 0 K, which is Δ and not 2Δ, from the isotropic transition by Mitrović's fit, the coherence length from that gap, and the penetration depth from λ and the plasma energy, as means over directions for a crystal without defects.", "It's in PBEsol since we don't run r²SCAN's linear response with spin–orbit coupling.", "The remaining notes are on the crystal's structure and ground state.", "A real form can lie above another if it is made at high pressure or temperature. DFT can also misrank two forms, as r²SCAN puts rutile above anatase, and hcp Co above bcc."], "caution": "Some of these results are doubtful; see the notes after them.", "values": {"electron_phonon_coupling_lambda": 1.64, "lambda_by_the_element_that_moves": {"Zr": 0.87, "Ir": 0.77}, "three_lowest_branches_share_of_lambda_percent": 45, "most_strongly_coupled_share_of_the_zone_that_gives_half_of_lambda_percent": 42, "superconducting_temperature_K": 14, "superconducting_temperature_at_other_mu_star_K": {"0.10": 16, "0.16": 13}, "superconducting_temperature_anisotropic_K": 15, "superconducting_temperature_by_mcmillans_formula_K": 13, "superconducting_temperature_by_allen_and_dynes_formula_K": 15, "superconducting_gap_meV": 2.8, "gap_spread_percent": 48, "london_penetration_depth_nm": 100, "coherence_length_nm": 6.7, "sommerfeld_coefficient_with_phonon_enhancement_mJ_per_K2_per_mol_of_formula_units": 25, "states_of_both_spins_at_fermi_level_per_eV_per_atom": 1.34, "plasma_energy_eV": 3.1, "root_mean_square_fermi_speed_1e6_m_per_s": 0.23, "coupling_weighted_logarithmic_mean_phonon_energy_meV": 10, "coupling_weighted_root_mean_square_phonon_energy_meV": 12, "lambda_times_mean_square_phonon_energy_meV2": 250, "phonon_energy_below_which_half_of_lambda_lies_meV": 9.9, "highest_phonon_energy_meV": 29}, "measured": ["The measured electron–phonon coupling is 0.83, by McMillan's formula, from the critical temperature, on a polycrystal (Mandal et al., arXiv:2106.00268, 2021).", "The measured superconducting critical temperature is 7.26 K, by heat capacity, on a polycrystal (Mandal et al., arXiv:2106.00268, 2021).", "The measured Sommerfeld coefficient is 17.4 mJ/K² per mole of formula units, by heat capacity, on a polycrystal (Mandal et al., arXiv:2106.00268, 2021).", "The coupling isn't measured directly. It is fitted to a tunnelling spectrum, or worked out from the critical temperature with an assumed Coulomb repulsion.", "A measured coefficient includes the enhancement of the electrons' mass by phonons and by spin fluctuations.", "Measured: Sommerfeld coefficient 5.8 mJ/(K² mol of atoms) (by heat capacity, on a polycrystal).", "Measured: electron–phonon coupling constant 0.83 (tetragonal CuAl2 type, by McMillan's formula, specific heat and Tc).", "Measured: superconducting temperature 7.5 K (CuAl2 type)."], "structure": {"cell": {"a": 6.502, "c": 5.779}, "sites": [["Zr", "8h", 0.1735, 0.6735, 0], ["Ir", "4a", 0, 0, 0.25]], "relaxed_in": "r²SCAN", "starting_structure": "a calculated one from the Materials Project"}, "ground_state": {"method": "r²SCAN", "program": "dft", "energy_above_hull_meV_per_atom": 33, "magnetic_order": "none"}, "notes_on_the_results": {"notes": ["A separate calculation in r²SCAN, without spin–orbit coupling, found an imaginary harmonic phonon, of 2.5i meV. So the crystal may distort, or its softest phonons may depend much on the method or the meshes, and these values may be well off.", "The values aren't for the structure given, but for the one to which it relaxes again in PBEsol without spin–orbit coupling, where its volume is 3.4% smaller.", "The density of states is averaged over much less than 0.1 eV, and a mean over that range differs from it.", "The anisotropic transition temperature is from equations that let the gap vary over the Fermi surface, and follow the density of states away from the Fermi level. At a quarter of that temperature, the middle 90% of the states at the Fermi level have gaps of 2.09 to 3.45 meV, a spread of 48% of their mean.", "With an eighth of the points on the mesh for the Fermi surface, λ comes out 2% higher, and the transition 0.3 K higher. The density of states on the mesh for the Fermi surface is 4% above the converged one, so λ is probably about as much too high. The figure that is given for the states at the Fermi level is the converged one, and not the mesh's. The phonons' own mesh wasn't refined. At q = (0.5, 0, 0.5) in the reciprocal axes of the cell that is given, where a distortion would double the primitive cell, the phonons are merely interpolated, so an instability there could be missed.", "Its λ is over 1.3, and one so large is often overstated. In our test, three compounds with one got about two to three times the λ that measurements give.", "The remaining notes are on the crystal's structure and ground state.", "The crystal lies 33 meV per atom above another structure of this formula, one from Alexandria in space group Pnma."]}, "run_times": {"this_property": ["PBEsol single point, 2 runs (6 atoms): 5 s (72 k-points) and 10 s (9×9×9 k-mesh) on 4 vCPUs (Intel Xeon).", "PBEsol relaxation (6 atoms, 7×7×7 k-mesh, 7 steps): 18 s on 4 vCPUs (Intel Xeon).", "PBEsol+SOC DFPT electron–phonon coupling with its ground state, Boltzmann resistivity and Eliashberg equations (6 atoms, 432 k-points, 16-point q-mesh, 8,192-point fine k- and q-mesh): 6.2 h on 60 vCPUs (Intel Xeon).", "Together these used 372 vCPU-hours."]}}